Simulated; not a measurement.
{"formula": "Ge8Te7Se", "space_group": "R3m", "property": "large polarons", "method": {"name": "r²SCAN+rVV10, by Fröhlich's model and Feynman's solution of it, from the band masses, the Born charges and the vibrations at Γ, with the response to a field in r²SCAN", "program": "dft", "known_error": "In our tests on six simple semiconductors and halides, the electrons' coupling lay within 20% of the value that follows from measurements in five (listed by Devreese, arXiv:cond-mat/0004497) and was half of it in CuCl (whose measured phonon we took from memory), and holes, edges of d or f bands and compounds of Pb, Bi or Po weren't tested."}, "notes": ["Spin–orbit coupling is left out. Where the edge is made of the p, d or f levels of Te or Se, it can change a mass severalfold, and the other values change with the mass.", "Masses are in electron masses, at the polar phonons' energy from each band edge, and α is the Fröhlich coupling. The model leaves out short-range forces, which can trap a carrier whatever its α."], "caution": "Some of these results are doubtful; see the notes after them.", "values": {"electron_frohlich_coupling": 0.189, "electron_polaron_binding_meV": 3.6, "electron_polaron_mass_m_e": 0.15, "hole_frohlich_coupling": 0.193, "hole_polaron_binding_meV": 3.6, "hole_polaron_mass_m_e": 0.18, "mean_longitudinal_polar_phonon_meV": 19}, "structure": {"cell": {"a": 8.284, "c": 21.624}, "sites": [["Ge", "3a", 0, 0, 0], ["Ge", "3a", 0, 0, 0.4993], ["Ge", "9b", 0.1585, 0.8415, 0.8318], ["Ge", "9b", 0.1654, 0.8346, 0.334], ["Te", "3a", 0, 0, 0.2663], ["Te", "9b", 0.1665, 0.8335, 0.0991], ["Te", "9b", 0.1666, 0.8334, 0.5991], ["Se", "3a", 0, 0, 0.7716]], "relaxed_in": "r²SCAN+rVV10", "starting_structure": "an ordered model of a disordered alloy, made by putting other elements into a structure from the Materials Project or the Crystallography Open Database and relaxing it with the learned potential PET-OMat"}, "ground_state": {"method": "r²SCAN+rVV10", "program": "dft", "energy_above_hull_meV_per_atom": 37, "magnetic_order": "none"}, "notes_on_the_results": {"notes": ["ε∞ is 34.89 and ε₀ is 80.1, and 1/ε∞ − 1/ε₀, as a mean over directions, is 0.0154. The longitudinal polar modes that screen most lie between 15 and 21 meV.", "Electrons: the conductivity mass is 0.15, and α uses ⟨√m⟩² = 0.19. Summed over the polar modes, α is 0.19, and with a mean phonon of 19 meV the length √(ħ/2mω) is 32.3 Å. The polaron is bound by 3.6 meV, and its mass is 0.15. With the band's anisotropy, the coupling is taken to add to the polaron's mass as α = 0.26 would in a round band. By direction and band, the masses run from about 0.057 to 0.44 or more, so one mass stands for them only roughly.", "Holes: the conductivity mass is 0.18, and α uses ⟨√m⟩² = 0.22. Summed over the polar modes, α is 0.19, and with a mean phonon of 19 meV the length √(ħ/2mω) is 30.8 Å. The polaron is bound by 3.6 meV, and its mass is 0.18. With the band's anisotropy, the coupling is taken to add to the polaron's mass as α = 0.24 would in a round band. By direction and band, the masses run from about 0.12 to 1.2 or more, so one mass stands for them only roughly. Another valley, 0.06 eV further from the gap, is left out.", "With so narrow a calculated gap, ε∞ and a light band's mass can be far off, and the polarons' values with them.", "The remaining notes are on the crystal's structure and ground state.", "In r²SCAN+rVV10, a gap as narrow as this crystal's is often half the real one, or less."]}, "run_times": {"this_property": ["r²SCAN+rVV10 finite-difference Γ-point phonons with their ground state (16 atoms, 98 k-points): 5.4 min on 16 vCPUs (AMD EPYC).", "r²SCAN DFPT permittivity and Born charges with their ground state (16 atoms, 98 k-points, 9×9×9 k-mesh for the density and further k-points of its own for the field's response): 27 s on one H100 GPU.", "r²SCAN+rVV10 single point with band energies, 2 runs (16 atoms, 4×4×4 k-mesh): 24 s (bands at 56 k-points) and 42 s (bands at 197 k-points) on 16 vCPUs (AMD EPYC).", "r²SCAN+rVV10 single point with band energies, 3 runs (16 atoms, 4×4×4 k-mesh): from 17 s (bands at 1 k-point) to 18 s (bands at 3 k-points) on 4 vCPUs (AMD EPYC), summing to 52 s.", "Together these used 1.8 vCPU-hours and 27 s of an H100."]}}